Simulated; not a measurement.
{"formula": "CaMn3Cl8", "space_group": "R-3m", "property": "a calculation that gave no result", "of": {"calculation": "magnetocrystalline anisotropy", "settings": {"functional": "r2SCAN", "self-consistent": false}}, "method": {"name": "magnetocrystalline anisotropy, for the crystal as relaxed in r²SCAN+U+rVV10 (U = 1.7 eV on Mn)", "program": "dft"}, "notes": ["The remaining notes are on the crystal's structure and ground state.", "In our tests on five chlorides and bromides, the gap in r²SCAN with a U was up to 1.5 eV too narrow.", "r²SCAN+U+rVV10 can choose the wrong magnetic order, or give one to a crystal that really has none."], "caution": "The crystal's structure or ground state is in some doubt; see the notes after the results.", "structure": {"cell": {"a": 7.57, "c": 17.396}, "sites": [["Ca", "3a", 0, 0, 0], ["Mn", "9e", 0.5, 0, 0], ["Cl", "6c", 0, 0, 0.2538], ["Cl", "18h", 0.1576, 0.8424, 0.5862]], "relaxed_in": "r²SCAN+U+rVV10 (U = 1.7 eV on Mn)", "starting_structure": "a calculated one from the Alexandria database"}, "ground_state": {"method": "r²SCAN+U+rVV10", "program": "dft", "energy_above_hull_meV_per_atom": 20, "magnetic_order": "antiferromagnetic", "kind_of_order_is_decided_in_this_method": false}, "notes_on_the_results": {"notes": ["The anisotropy is not settled, since the spins' response to spin–orbit coupling comes out unstable. An unstable response may be the method's fault, or the calculated collinear order may be no minimum.", "The remaining notes are on the crystal's structure and ground state.", "The crystal's relaxation began in space group C2/m with 12 atoms in the primitive cell, and ended within 0.03 Å of the higher symmetry of space group R-3m.", "The magnetic order is undecided, since the lowest states are too close to rank with confidence.", "The gap depends on the order: in r²SCAN+U+rVV10 and on the same k-points, another state, with a net moment of 15.0 μB per formula unit, has a gap that is 0.19 eV narrower."]}, "run_times": {"this_calculation": ["r²SCAN single point with force-theorem magnetic anisotropy, stopped by an error, 3 runs (24 atoms, 25 k-points, spin-polarised): 43 to 71 s each on 16 vCPUs (Intel Xeon), summing to 2.8 min."]}}